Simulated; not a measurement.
{"formula": "Tl2O", "space_group": "R-3m", "property": "relaxed structure and ground state", "method": {"name": "revPBE+D3", "program": "dft", "in_general": "The crystal is relaxed with density functional theory in a plane-wave PAW code, using revPBE+D3, with spin. That is revPBE, a GGA functional, with the D3(BJ) correction for dispersion forces. DFT starts from a learned potential's guess (PET-MAD or PET-OMat) where that lies near the starting structure, and from the starting structure too where the guess goes far. A few collinear magnetic orders are tried wherever a moment survives, and the relaxation keeps the starting symmetry unless such an order lowers it. All this is at 0 K, for perfectly ordered crystals, without zero-point energy, spin–orbit coupling or a Hubbard U.", "caveats": ["Spin–orbit coupling, which is left out, may narrow or close this gap. In our tests on 202 insulators with thallium, pooled over methods from PBE and r²SCAN to hybrids and G₀W₀, it took 0.15 eV off the gap in the median, and up to 1.0."]}, "structure": {"cell": {"a": 3.58, "c": 37.694}, "sites": [["Tl", "6c", 0, 0, 0.1235], ["Tl", "6c", 0, 0, 0.2904], ["O", "6c", 0, 0, 0.4167]], "relaxed_in": "revPBE+D3", "starting_structure": "a measured one from the Crystallography Open Database", "before_relaxation": {"space_group": "R-3m", "cell": {"a": 3.516, "c": 37.84}, "sites": [["Tl", "6c", 0, 0, 0.123], ["Tl", "6c", 0, 0, 0.29], ["O", "6c", 0, 0, 0.417]]}}, "values": {"volume_Å3_per_atom": 23.24, "density_g_per_cm3": 10.12, "formation_energy_eV_per_atom": -0.549, "band_gap_eV": 0.42, "least_direct_gap_eV": 0.5, "magnetic_order": "none"}, "measured": ["Measured at an unlisted temperature: a = 3.516 Å and c = 37.840 Å (Sabrowsky, Zeitschrift für anorganische und allgemeine Chemie 381, 266, 1971; COD 1528007). The relaxed volume is 3.3% larger. In the measured cell, the relaxed fractional coordinates put every atom within 0.02 Å of its measured place."], "notes_on_the_results": {"notes": ["Relaxed Tl₂O: space group R-3m, 6 atoms in the primitive cell, 23.24 Å³ per atom, 10.12 g/cm³", "Neighbours: Tl1 has 3 O at 2.56 Å [TlO₃ trigonal pyramid]. Tl2 has 3 O at 2.57 Å [TlO₃ trigonal pyramid]. O has 6 Tl (3 at 2.56 and 3 at 2.57 Å) [OTl₆ octahedron]. The shortest Tl–Tl distance is 3.58 Å.", "The strongest bonds, judged by their lengths, form layers, and the shortest contact between those is Tl–Tl at 3.84 Å.", "Formation energy: −0.549 eV per atom, from hcp Tl (space group P6_3/mmc) and O₂ molecules.", "Magnetism: no moments survive from a start with parallel spins.", "Band gap (revPBE+D3): 0.42 eV, indirect, from Γ to the zone-boundary point k = (0.5, 0, 0.5). The least direct gap is 0.50 eV, at Γ. Spin–orbit coupling, which is left out, may narrow or close this gap. In our tests on 202 insulators with thallium, pooled over methods from PBE and r²SCAN to hybrids and G₀W₀, it took 0.15 eV off the gap in the median, and up to 1.0. Here k is in the reciprocal axes of the conventional cell."]}, "run_times": {"this_calculation": ["revPBE+D3 single point (6 atoms, 100 k-points, spin-polarised): 7 s on 4 vCPUs (AMD EPYC).", "revPBE+D3 relaxation, 2 runs (6 atoms): 14 s (289 k-points, 4 steps) and 16 s (128 k-points, 7 steps) on 4 vCPUs (AMD EPYC).", "revPBE+D3 single point with band energies, 4 runs (6 atoms, 196 k-points): from 6 s (bands at 11 k-points) to 12 s (bands at 111 k-points) on 4 vCPUs (AMD EPYC), summing to 32 s.", "s-dftd3, D3 dispersion energies at several volumes (6 atoms): 2 s on 4 vCPUs (AMD EPYC).", "Together these used 4.7 vCPU-minutes."]}}